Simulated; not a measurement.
{"formula": "CaAu2Br8", "space_group": "I422", "property": "electric field gradients and quadrupole couplings", "method": {"name": "r²SCAN+rVV10", "program": "dft", "known_error": "These runs use's own PAW data, which differ from the ground state's."}, "notes": ["The gradients are for atoms at rest. Vzz is the tensor's principal value of largest size. A coupling is the size of eQVzz/h, for the isotope's tabulated quadrupole moment Q (Stone, IAEA, INDC(NDS)-0833, 2021).", "Spin–orbit coupling is left out, which can move the gradients at and beside Au. In our tests it moved some heavy elements' by next to nothing, and Bi's in Bi₂Se₃ by over half."], "caution": "The crystal's structure or ground state is in some doubt; see the notes after the results.", "values": {"sites": {"Ca": {"Vzz_1e21_V_per_m2": 0.96, "asymmetry": 0.0, "isotope": "43Ca", "quadrupole_coupling_size_MHz": 0.95, "highest_NQR_line_MHz": 0.204}, "Au": {"Vzz_1e21_V_per_m2": -0.9, "asymmetry": 0.43, "Vzz_axis": "at right angles to c", "isotope": "197Au", "quadrupole_coupling_size_MHz": 11.9, "highest_NQR_line_MHz": 6.14}, "Br": {"Vzz_1e21_V_per_m2": 58.2, "asymmetry": 0.24, "isotope": "79Br", "quadrupole_coupling_size_MHz": 435, "highest_NQR_line_MHz": 219}}}, "structure": {"cell": {"a": 7.157, "c": 12.714}, "sites": [["Ca", "2a", 0, 0, 0], ["Au", "4d", 0, 0.5, 0.25], ["Br", "16k", 0.1794, 0.3274, 0.8836]], "relaxed_in": "r²SCAN+rVV10", "starting_structure": "a guess, made by putting other elements into a structure that a learned potential had relaxed, and scaling its cell"}, "ground_state": {"method": "r²SCAN+rVV10", "program": "dft", "energy_above_hull_meV_per_atom": 27, "magnetic_order": "none"}, "notes_on_the_results": {"notes": ["By Löwdin's projections in the DFT code, Au's d orbitals hold 9.37 electrons, and dxy + dx²−y² − (dxz + dyz)/2 − dz² is +0.26, with z along the axis of Vzz. These counts move charge from anions to cations, so they compare only between sites with like neighbours, and to about 0.03 electron. A positive imbalance makes Vzz more positive, but uneven p orbitals, which aren't counted, often outweigh it.", "The gradient at Au is less sure than the known error says. Those of linear gold(I) were 11 to 38% too small, and those of square-planar gold(III) up to 1.9 mm/s off, most of all where the measured one is near zero.", "The remaining notes are on the crystal's structure and ground state.", "In our tests on compounds of Rh, Ir, Pd, Pt or Au with oxygen or a halogen, so narrow a gap in r²SCAN+rVV10 was typically 45 to 65% narrower than HSE06's, which may itself be too wide."]}, "run_times": {"this_property": ["r²SCAN+rVV10 single point with electric field gradients (11 atoms, 147 k-points): 26 s on 4 vCPUs (Intel Xeon).", "r²SCAN+rVV10 single point (11 atoms, 147 k-points): 41 s on 4 vCPUs (Intel Xeon).", "Together these used 4.5 vCPU-minutes."]}}